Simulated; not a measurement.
{"material": "amorphous Si₈₇Ca₁₃ oxide", "nominal_atomic_percent": {"Ca": 4.53, "O": 65.16, "Si": 30.31}, "how_its_cells_were_made": "The learned potential PET-MAD-S 1.6 cooled 6 melts of about 100 atoms (starting temperature 4000 to 4400 K) at 88 to 98 K/ps, with its pressure corrected to DFT's, to 45% of their starting temperature, and then to 300 K in a few ps. VASP, in r²SCAN+rVV10 without spin, then relaxed each glass's atoms and volume at 0 K. Springs kept the hot anions from pairing. So fast a quench leaves more disorder than a real glass has, and the composition may really crystallise or unmix.", "cell": "Number 6 of 6. One cell's values scatter about the glass's.", "atoms_in_the_cell": {"Ca": 4, "O": 64, "Si": 30}, "structure": {"method": "A learned potential's quench, last relaxed in r²SCAN+rVV10 by our DFT code.", "cubic_cell_side_angstrom": 11.368, "positions_angstrom": {"Ca": [[5.55, 10.76, 10.15], [5.38, 7.3, 8.53], [4.71, 4.38, 5.82], [4.75, 10.35, 6.03]], "O": [[3.15, 8.82, 7.14], [7.29, 6.71, 9.37], [3.92, 8.24, 4.76], [8.05, 10.29, 10.3], [8.64, 7.94, 0.0], [9.58, 10.2, 1.02], [10.38, 1.09, 2.01], [5.84, 4.38, 10.47], [11.16, 7.01, 10.51], [6.02, 5.26, 4.46], [5.98, 1.5, 2.43], [1.44, 5.92, 0.87], [3.16, 1.95, 8.56], [1.58, 8.41, 9.24], [6.98, 9.53, 1.25], [2.2, 9.22, 3.04], [10.54, 9.48, 9.69], [6.46, 0.16, 4.67], [9.93, 2.69, 4.1], [4.16, 6.38, 6.77], [4.2, 9.0, 9.52], [6.24, 8.86, 7.16], [10.35, 6.06, 1.53], [0.67, 1.16, 7.58], [2.31, 2.8, 4.6], [2.46, 10.82, 8.71], [10.61, 6.17, 5.79], [6.62, 7.24, 2.8], [7.82, 3.47, 8.92], [3.4, 1.34, 2.66], [0.39, 8.29, 1.34], [8.04, 9.55, 5.35], [1.78, 6.98, 5.8], [0.58, 3.07, 2.55], [2.82, 4.33, 2.55], [4.7, 8.85, 2.2], [4.51, 2.85, 0.77], [3.17, 6.82, 2.66], [11.13, 10.15, 3.12], [10.81, 7.55, 7.97], [7.37, 2.6, 4.48], [10.38, 2.99, 8.73], [4.6, 0.21, 0.49], [5.75, 1.84, 9.72], [0.86, 1.32, 9.92], [8.27, 5.29, 2.94], [8.62, 11.02, 3.28], [8.93, 3.23, 6.52], [8.67, 9.79, 7.82], [9.55, 3.53, 1.54], [6.0, 4.77, 1.84], [8.16, 5.43, 0.25], [5.34, 3.29, 7.92], [5.15, 0.37, 7.73], [8.84, 0.77, 5.62], [3.91, 5.41, 0.45], [9.48, 5.31, 8.0], [9.74, 0.51, 9.01], [8.47, 7.38, 6.72], [6.12, 7.32, 0.27], [0.95, 5.06, 4.24], [4.8, 2.24, 4.7], [3.17, 0.23, 5.13], [0.22, 7.63, 3.84]], "Si": [[5.11, 4.32, 0.59], [10.99, 1.51, 8.82], [9.07, 5.08, 1.55], [8.03, 11.01, 4.76], [6.08, 8.21, 1.64], [9.15, 3.75, 8.03], [9.96, 10.97, 2.38], [3.31, 1.52, 4.27], [0.65, 8.83, 2.85], [4.76, 1.75, 8.36], [4.59, 1.39, 1.52], [1.89, 0.94, 8.67], [11.36, 8.11, 9.36], [0.12, 6.82, 0.71], [10.41, 2.61, 2.55], [8.33, 9.47, 0.35], [2.85, 9.25, 8.72], [6.15, 1.65, 4.01], [3.26, 7.52, 6.12], [6.29, 3.34, 9.33], [1.63, 3.8, 3.5], [7.55, 6.78, 10.91], [0.54, 6.46, 4.91], [6.68, 5.61, 3.09], [9.28, 10.34, 9.17], [3.52, 8.3, 3.16], [9.82, 6.61, 7.13], [8.8, 2.35, 5.19], [2.82, 5.64, 1.61], [7.79, 8.85, 6.81]]}}, "density": {"method": "The volume that VASP's r²SCAN+rVV10 gave after the learned potential's quench.", "known_error": "It was 4% from the measured density (root mean square) in 45 oxide glasses and dense films.", "g_per_cm3": 2.29}, "thermal_conductivity": {"method": "Calculated by the harmonic theory of Allen and Feldman, in r²SCAN+rVV10 without spin, by our plane-wave PAW DFT code. That relaxed the cell's atoms again at its volume, to 0.003 eV/Å, and found its force constants by perturbation theory, at 500 eV and Γ. They were interpolated to 4×4×4 wavevectors, with the long-ranged forces of the Born charges. A mode's diffusivity sums its couplings to the others by the heat flux, and we gave that sum's delta function a Gaussian's standard deviation of 1.5 meV, which is four spacings of the lower half of the modes. The modes have Bose–Einstein statistics, and the structure is frozen at every temperature. Anharmonicity, the long free paths of sound waves, any electrons' heat and a film's interfaces are left out.", "known_error": "It usually reads low, and it failed its check on films. For about 55 bulk oxide glasses at room temperature, it gave a median 0.8 of the measured value, and 0.65 to 1.1 for eight in ten. About a quarter of those were measured as diffusivities, which we multiplied by our own heat capacities. For 19 oxide and nitride films the median was 0.8 too, but that range was 0.5 to 1.6, and it predicted the changes between one laboratory's films no better than assuming none. In–Zn and In–Ga–Zn oxides read 0.45 to 0.75, and no oxide of Hf or Zr could be checked. Other temperatures are nearly unchecked, and the cold values can be much lower still, as Si₃N₄'s was at 100 K.", "at_300_k_w_per_m_k": 0.855, "along_x_y_and_z_at_300_k_w_per_m_k": [0.973, 0.908, 0.683], "by_temperature_w_per_m_k": {"100 K": 0.448, "150 K": 0.608, "200 K": 0.718, "250 K": 0.796, "300 K": 0.855, "400 K": 0.935, "500 K": 0.986, "600 K": 1.02}}, "dielectric_response": {"method": "Perturbation theory in r²SCAN+rVV10 by our DFT code, on a shifted 2×2×2 mesh, with the ions' part from the harmonic modes at Γ. One soft mode can dominate that part in a cell.", "known_error": "These weren't themselves checked against measurements. In 356 oxide cells both constants were a median 2% above those of a method in VASP, whose static constant erred by about 25% against measured oxides. That one was 1.6 to 1.8 times too high for five of nine films with much La or Zr, and only 0.4 to 0.6 of the four highest measured constants, those of Nb₂O₅, SrTa₂O₆, LaLuO₃ and a bismuth borate.", "electronic_dielectric_constant": 2.22, "static_dielectric_constant": 4.57, "mean_born_charges_e": {"Ca": 2.3, "O": -1.63, "Si": 3.17}}, "run_times": ["r²SCAN+rVV10 relaxation, perturbation theory with a field and Allen–Feldman sums in our DFT code (98 atoms): 411 s on 16 vCPUs (AMD EPYC)."]}